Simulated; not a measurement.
{"formula": "Ta0.238Nb0.762Te2", "space_group": "C2/m", "property": "random alloy", "of": {"alloy": "Ta1-xNbxTe2", "x": 0.762}, "method": {"name": "r²SCAN+rVV10 on a special quasirandom cell of 63 atoms, at 0 K and without the entropy of mixing", "program": "The DFT code, and icet 4.0 for the arrangement", "known_error": "We have no test on such alloys, and in our tests on eight alloys of two metals, the mixing energy missed the measured or fitted one by 17 meV per atom on average, and by 48 in Cu–Au."}, "notes": ["Neither end member was found to have moments, and the cell was calculated without spin.", "Ta is spread evenly over 2 kinds of site, though real atoms may prefer one.", "The formation energy is relative to bcc Nb, bcc Ta and trigonal Te."], "structure": {"cell": {"a": 14.781, "b": 3.673, "c": 9.451, "beta": 110.76}, "sites": [[{"Ta": 0.238, "Nb": 0.762}, "2a", 0, 0, 0], [{"Ta": 0.238, "Nb": 0.762}, "4i", 0.3617, 0, 0.7102], ["Te", "4i", 0.0045, 0, 0.3066], ["Te", "4i", 0.2956, 0, 0.3806], ["Te", "4i", 0.352, 0, 0.9871]], "relaxed_in": "r²SCAN+rVV10", "starting_structure": "one between the relaxed TaTe2 and NbTe2, both begun in the structure of TaTe2, which is a measured one from the Crystallography Open Database"}, "values": {"mixing_energy_meV_per_atom": -0.1, "interaction_parameter_eV_per_shared_site": -0.002, "formation_energy_eV_per_atom": -0.518, "density_g_per_cm3": 7.66, "volume_Å3_per_atom": 26.66, "volume_above_vegards_law_percent": 0.0}, "ground_state": {"method": "r²SCAN+rVV10", "program": "dft", "energy_above_hull_meV_per_atom": 3}, "notes_on_the_results": {"notes": ["By a learned potential, TaTe2 would distort in this structure and gain 4 meV per atom. Its energy and volume leave that out, while the alloy's cell was free to distort, so the mixing energy may be too low, and the departure from Vegard's law may be the distortion's.", "Among measured and predicted phases the hull is of TaNb2Te6 (Cm) and NbTe2 (C2/m), and lies 3 meV per atom below the end members in this structure, from which the mixing energy is taken.", "The mixing energy takes the end members on the cell's own k-points, and would be −0.2 meV per atom with them on their usual meshes. In our tests on small cells of metals, the k-points left errors of up to 4 meV per atom in the mixing energy.", "The structure is the supercell's average, in TaTe2's symmetry, and the atoms lie up to 0.02 Å from its sites. A learned potential took the relaxation's first steps, and DFT finished it."]}, "run_times": {"this_property": ["r²SCAN+rVV10 single point, 8 runs: from 7 s (9 atoms, 36 k-points, spin-polarised) to 44 s (18 atoms, 72 k-points, spin-polarised, light settings) on 4 vCPUs, summing to 2.1 min.", "r²SCAN+rVV10 single point, 2 runs (18 atoms, spin-polarised, light settings): 11 s (80 k-points) and 22 s (72 k-points) on 16 vCPUs.", "r²SCAN+rVV10 single point (18 atoms, 72 k-points, spin-polarised, light settings): 3 s on one H100 GPU.", "r²SCAN+rVV10 relaxation, 2 runs (9 atoms): 12 s (144 k-points, 8 steps) and 22 s (441 k-points, 5 steps) on 16 vCPUs (AMD EPYC).", "r²SCAN+rVV10 single point with band energies (9 atoms, 225 k-points, bands at 268 k-points): 3 s on one H100 GPU.", "r²SCAN+rVV10 single point with density of states (9 atoms, 90 k-points, 720-point k-mesh for the density of states): 34 s on 4 vCPUs (Intel Xeon Platinum 8375C).", "r²SCAN+rVV10+SOC single point with density of states (9 atoms, 90 k-points, 720-point k-mesh for the density of states): 34 s on 16 vCPUs (Intel Xeon 6975P-C).", "The learned potential PET-MAD, first guess at the structure, which DFT may not use (9 atoms): 13 s on 4 vCPUs (AMD EPYC).", "r²SCAN+rVV10 single point, 5 runs (9 atoms): from 10 s (144 k-points, light settings) to 13 s (36 k-points, spin-polarised) on 4 vCPUs (AMD EPYC), summing to 56 s.", "r²SCAN+rVV10 single point, 12 runs: from 8 s (9 atoms, 144 k-points, spin-polarised, light settings) to 4.8 min (63 atoms, 72 k-points) on 16 vCPUs (AMD EPYC), summing to 7.3 min.", "r²SCAN+rVV10 relaxation, 3 runs: from 18 s (9 atoms, 144 k-points, 8 steps) to 6.3 min (63 atoms, 36 k-points, 7 steps) on 16 vCPUs (AMD EPYC), summing to 7.0 min.", "r²SCAN+rVV10 single point with band energies (9 atoms, 225 k-points, bands at 268 k-points): 14 s on 16 vCPUs (AMD EPYC).", "The learned potential PET-MAD, relaxations of the shaken end members, with the choice of their supercell (63 atoms): 91 s on 4 vCPUs (AMD EPYC).", "icet and the learned potential PET-MAD, search for a special quasirandom structure, and its relaxation to start DFT from (63 atoms): 51 s on 4 vCPUs (AMD EPYC).", "r²SCAN+rVV10 relaxation, unconverged (63 atoms, 36 k-points, 7 steps): 6.2 min on 16 vCPUs (AMD EPYC).", "Together these used 6.4 vCPU-hours and 6 s of an H100.", "Of these, the runs added for a random alloy's supercell (methods run: r²SCAN+rVV10, a learned potential) used 6.2 vCPU-hours and 6 s of an H100.", "A calculation may also rest on runs that weren't added for it.", "Its runs, timed or not, include those on its pure end members."]}}